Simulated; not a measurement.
{"subject": "Diffusion of one Ni adatom on Ir(111) under 1.5% of biaxial compression", "series": ["Adatoms on Ir(111) under 1.5% of biaxial compression, in which the adatom changes", "Ni adatoms on Ir(111), under strain, in which the biaxial strain changes"], "substrate": "The cell has Ir₆₄ and one adatom, in 10.68 × 10.68 Å at 60°, and is 22.1 Å high. It was cut from the fcc crystal (a = 3.834 Å in r²SCAN+rVV10), with close-packed rows along x, and its lowest 32 atoms are held. The clean slab was relaxed in each semilocal method, also from one random shake, which found nothing lower by over 0.02 eV. No other reconstruction was tried, whatever the real face does.", "method": {"r²SCAN+rVV10": "Plane-wave PAW in the DFT code, with a cutoff of 570 eV (the middle of a smooth one), 3 × 3 k-points centred on Γ, Gaussian smearing of 0.15 eV extrapolated to zero, and a dipole correction. Spin is collinear, with a free moment. Each site and saddle is converged to 0.03 eV/Å on DFT's own forces, and each saddle's DFT curvature along its path is negative or nearly zero, unless a doubt says otherwise. Forces had an SCF tolerance of 1e-6 eV an atom, which is looser than the default. Each energy had the default, and the program's search for lower electronic states.", "PBEsol": "Converged in the same way at its own lattice constant (-0.1%), with a cutoff of 420 eV. Its points began at r²SCAN+rVV10's, and it had no search of its own for other sites or paths.", "RPBE": "Converged in the same way at its own lattice constant (+1.4%), with a cutoff of 420 eV. Its points began at r²SCAN+rVV10's, and it had no search of its own for other sites or paths.", "search": "The learned potential PET-OMat-S v1.0.0, corrected to this case's 12 r²SCAN+rVV10 points, proposed the structures. From 6 unlike places it found 2 sites and traced 1 path between sites, and 4 exchanges with one surface atom, of which DFT followed the lowest if it came within about 0.6 eV of the hops. Every energy here is DFT's, but which sites a saddle joins, and the stability of each point in other directions, rest on that corrected potential. An exchange that DFT didn't follow can still end far below the adatom's lowest site.", "left_out": "The energies have no zero-point or thermal part, and no spin–orbit coupling. The cell is neutral, and the surface has no defects but those named."}, "known_errors": ["No measurement on a strained, capped, alloyed or partly covered metal was compared. Against 87 measured barriers on flat faces, mostly of metals, r²SCAN+rVV10's median error is 26% (0.08 eV), more often too high than too low, which misses our mark of 20%. Between cases that share an adatom or a substrate and differ by over 0.1 eV, it has the right order in 169 of 186 pairs, with a mean error of 47% of the mean difference. The measurements have errors too, and those of different laboratories sometimes differ severalfold. On the 67 that all three have, the median errors are 25% in r²SCAN+rVV10, 26% in PBEsol and 19% in RPBE.", "Against 26 measured adsorption energies of metal atoms, nearly all on metals, r²SCAN+rVV10's median error is 26% (0.53 eV; always guessing the measured median gives 15%), and it binds too strongly in 21. That misses our mark of 10%.", "A harder search from other starts, begun on another potential, was made for 24 random cases of this sort. It changed none of 31 barriers by over 0.03 eV, and 2 more had a value in only one of the searches. Rearranged structures are only met by chance, and it met one over 0.1 eV below the usual search's lowest in 1 of those cases. In one its lowest site was 1.6 eV (20%) higher.", "In 15 random cases on flat metals, two more layers with a finer k-mesh and more vacuum changed barriers by a mean of 0.01 eV (2% of their mean size) and at most 0.03 eV, and adsorption energies by a mean of 0.04 eV (1% or less of their mean size) and at most 0.14 eV. In 1 case the larger cell gave no barrier. In one more the two cells' lowest sites were unlike structures, 2.8 eV apart.", "In 11 random cases on flat metals, a wider cell changed barriers by a mean of 0.01 eV (3% of their mean size) and at most 0.07 eV, and adsorption energies by a mean of 0.04 eV (1% of their mean size) and at most 0.11 eV. In one more the two cells' lowest sites were unlike structures, 1.1 eV apart."], "meanings": "An adsorption energy is from the clean slab and the free atom, and is negative where the atom binds. A barrier for hopping is the highest saddle on the lowest route that was found from the adatom's lowest site to a copy of it, less that site's energy. A structure counts as rearranged, and not as a site, if an atom of the slab has left its place, or if the adatom lies over 2 Å below where it would touch the slab from above (by covalent radii).", "energies_eV": {"barrier for hopping, in the easiest direction": {"r²SCAN+rVV10": 0.246, "PBEsol": 0.212, "RPBE": 0.194}, "adsorption energy": {"r²SCAN+rVV10": -4.037, "PBEsol": -4.592, "RPBE": -3.492}}, "agreement_between_methods": ["The barrier for hopping spans 0.052 eV among these 3 methods, or 24% of their mean size.", "The adsorption energy spans 1.100 eV among these 3 methods, or 27% of their mean size.", "They agree on the sign of each energy that more than one of them gives."], "rates_per_second": {"about": "At 25, 100, 250 and 400 °C, for crossing one copy of that saddle from the site that its barrier counts from, by transition-state theory with no tunnelling or recrossing. Every method takes r²SCAN+rVV10's prefactors, which treat the adatom alone, on a held slab, as a quantum harmonic oscillator. The prefactors haven't been checked against measurements, and an error of 0.1 eV in a barrier changes a rate 49-fold at 25 °C and 5.6-fold at 400 °C.", "hopping, in the easiest direction": {"prefactor": "2.8e12, 2.8e12, 2.8e12, 2.8e12 (from vibrations of 3.5, 3.5 and 6.9 THz at the site, and 4.4 and 6.7 THz across the saddle)", "r²SCAN+rVV10": "1.9e8, 1.3e9, 1.2e10, 4.0e10", "PBEsol": "7.3e8, 3.8e9, 2.5e10, 7.2e10", "RPBE": "1.5e9, 6.7e9, 3.8e10, 9.8e10", "fastest_over_slowest": "7.6, 5, 3.2, 2.5"}}, "routes_in_r²SCAN+rVV10": {"barrier for hopping, in the easiest direction": "Routes of this height span the whole plane. On the corrected potential one of them has 2 moves, of 1.5 and 1.5 Å, and advances by (-1.3, -2.3) Å."}, "sites_and_saddles_in_r²SCAN+rVV10": {"lowest site": {"place": "an fcc hollow (above no atom of the second layer)", "nearest_neighbours_A": "3 Ir at 2.44", "height_over_the_clean_slab's_outermost_atom_A": 1.91, "most_displaced_atom_of_the_slab": "Ir, by 0.05 Å", "adatom's_Bader_charge_e": 0.35, "adatom's_Hirshfeld_moment_muB": 0.95, "cell's_moment_muB": 0.92, "change_in_the_work_function_eV": -0.63, "atoms_around_the_adatom_A": "Ni 0.00 0.00 0.00; Ir 0.00 1.57 -1.87; Ir 1.36 -0.78 -1.87; Ir -1.36 -0.78 -1.87; Ir 2.68 1.55 -1.90; Ir 0.00 -3.10 -1.90; Ir -2.68 1.55 -1.90"}, "saddle of the hop": {"energy_over_the_lowest_site_eV": 0.246, "place": "a bridge", "nearest_neighbours_A": "2 Ir at 2.36", "height_over_the_clean_slab's_outermost_atom_A": 1.93, "most_displaced_atom_of_the_slab": "Ir, by 0.05 Å", "adatom's_Bader_charge_e": 0.36, "adatom's_Hirshfeld_moment_muB": 0.96, "cell's_moment_muB": 0.67, "change_in_the_work_function_eV": -0.61, "adatom's_rough_share_of_the_motion_along_the_path": 0.96, "atoms_around_the_adatom_A": "Ni 0.00 0.00 0.00; Ir -0.71 1.19 -1.92; Ir 0.68 -1.21 -1.92; Ir 1.99 1.15 -1.88; Ir -2.00 -1.16 -1.89; Ir 0.66 3.48 -1.93; Ir 3.34 -1.17 -1.93; Ir -3.36 1.15 -1.92; Ir -0.68 -3.49 -1.92; Ir 0.66 0.38 -4.12"}, "other site 1": {"energy_over_the_lowest_site_eV": 0.012, "place": "an hcp hollow (above an atom of the second layer)", "nearest_neighbours_A": "3 Ir at 2.43", "height_over_the_clean_slab's_outermost_atom_A": 1.89, "most_displaced_atom_of_the_slab": "Ir, by 0.05 Å", "adatom's_Bader_charge_e": 0.36, "adatom's_Hirshfeld_moment_muB": 0.99, "cell's_moment_muB": 0.61, "change_in_the_work_function_eV": -0.6, "atoms_around_the_adatom_A": "Ni 0.00 0.00 0.00; Ir -1.37 0.79 -1.85; Ir 1.37 0.79 -1.85; Ir 0.00 -1.58 -1.85; Ir 0.00 3.09 -1.88; Ir -2.68 -1.55 -1.88; Ir 2.68 -1.55 -1.88; Ir 0.00 0.00 -4.07"}}, "clean_surface": {"work_function_eV": {"r²SCAN+rVV10": 5.59, "PBEsol": 5.59, "RPBE": 5.32}, "top_layer's_d_band_centre_from_the_Fermi_level_eV": {"r²SCAN+rVV10": {"Ir": -2.44}}}, "free_atom": {"moment_muB": {"r²SCAN+rVV10": 2.0, "PBEsol": 2.0, "RPBE": 2.0}}, "run_times": ["r²SCAN+rVV10 relaxation of a bulk metal in the DFT code (1 atoms): 12 s on 8 vCPUs (AMD EPYC).", "r²SCAN+rVV10 relaxation of a clean slab (64 atoms): 509 s on 16 vCPUs (AMD EPYC).", "search for sites and paths on the learned potential PET-OMat-S v1.0.0 (65 atoms): 98 s on 8 vCPUs (Intel Xeon).", "r²SCAN+rVV10 single points that steer the search in the DFT code, 3 runs (65 atoms): 14 to 21 s each on one H100.", "search for sites and paths on the learned potential PET-OMat-S v1.0.0, corrected to the DFT points so far, 3 runs (65 atoms): 46 to 126 s each on 8 vCPUs (AMD EPYC, Intel Xeon).", "r²SCAN+rVV10 points that settle a minimum, and its search for lower states, in the DFT code, 2 runs (65 atoms): 41 to 46 s each on one H100.", "r²SCAN+rVV10 points that settle a saddle, and its search for lower states, in the DFT code (65 atoms): 64 s on one H100.", "r²SCAN+rVV10 single point of a clean slab, with the search for lower states, in the DFT code (64 atoms): 495 s on 16 vCPUs (AMD EPYC).", "r²SCAN+rVV10 states of a free atom in the DFT code (1 atoms): 123 s on 8 vCPUs (AMD EPYC).", "r²SCAN+rVV10 single points for the adatom's vibrations in the DFT code, 2 runs (65 atoms): 38 to 42 s each on one H100.", "PBEsol relaxation of a bulk metal in the DFT code (1 atoms): 8 s on 8 vCPUs (AMD EPYC).", "PBEsol relaxation of a clean slab, 2 runs (64 atoms): 13 to 184 s each on 16 vCPUs (AMD EPYC).", "PBEsol single point of a clean slab, with the search for lower states, in the DFT code (64 atoms): 207 s on 16 vCPUs (AMD EPYC).", "PBEsol states of a free atom in the DFT code (1 atoms): 58 s on 8 vCPUs (AMD EPYC).", "PBEsol points that settle a minimum, and its search for lower states, in the DFT code, 2 runs (65 atoms): 31 to 41 s each on one H100.", "PBEsol points that settle a saddle, and its search for lower states, in the DFT code (65 atoms): 35 s on one H100.", "RPBE relaxation of a bulk metal in the DFT code (1 atoms): 9 s on 8 vCPUs (AMD EPYC).", "RPBE relaxation of a clean slab, 2 runs (64 atoms): 23 to 199 s each on 16 vCPUs (AMD EPYC, Intel Xeon).", "RPBE single point of a clean slab, with the search for lower states, in the DFT code (64 atoms): 252 s on 16 vCPUs (Intel Xeon).", "RPBE states of a free atom in the DFT code (1 atoms): 18 s on 8 vCPUs (AMD EPYC).", "RPBE points that settle a minimum, and its search for lower states, in the DFT code, 2 runs (65 atoms): 31 to 40 s each on one H100.", "RPBE points that settle a saddle, and its search for lower states, in the DFT code (65 atoms): 58 s on one H100."]}